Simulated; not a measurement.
{"formula": "Sr6Bi2PSe", "space_group": "P2_1/c", "property": "band gap", "method": {"name": "HSE06, without phonons or spin–orbit coupling", "program": "dft", "known_error": "In our tests HSE06 left no gap in two magnets that are measured to have one of about 1 eV or more."}, "notes": ["The calculation keeps the crystal's symmetry, so it could miss a gap that needs orbitals or charges to order, or atoms to pair."], "caution": "The crystal's structure or ground state is in some doubt; see the notes after the results.", "structure": {"cell": {"a": 7.641, "b": 8.651, "c": 13.505, "beta": 124.2}, "sites": [["Sr", "4e", 0.1185, 0.0459, 0.2456], ["Sr", "4e", 0.2347, 0.6971, 0.0612], ["Sr", "4e", 0.3789, 0.1834, 0.0613], ["Bi", "4e", 0.2896, 0.0944, 0.7479], ["P", "2a", 0, 0, 0], ["Se", "2d", 0.5, 0, 0.5]], "relaxed_in": "r²SCAN+rVV10", "starting_structure": "a calculated one from the Alexandria database"}, "values": {"band_gap_eV": 0.0}, "ground_state": {"method": "r²SCAN+rVV10", "program": "dft", "energy_above_hull_meV_per_atom": 88, "band_gap_eV": 0.0, "band_gap_with_spin_orbit_eV": 0.0, "magnetic_order": "ferromagnetic", "kind_of_order_is_decided_in_this_method": false}, "notes_on_the_results": {"notes": ["The valence and conduction bands overlap, by at least 0.60 eV.", "Neither spin has a gap at the Fermi level in HSE06.", "The remaining notes are on the crystal's structure and ground state.", "DFT often gives a metal weak moments that the real one lacks, so this one's may not be real."]}, "run_times": {"this_property": ["HSE06 single point with band energies (20 atoms, 18 k-points, bands at 9 k-points, spin-polarised): 68 s on 32 vCPUs (Intel Xeon)."]}}